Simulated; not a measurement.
{"formula": "Ba3FeUS6", "space_group": "R-3c", "property": "a calculation that gave no result", "of": {"calculation": "the dielectric response"}, "method": {"name": "the dielectric response, for the crystal as relaxed in r²SCAN+rVV10", "program": "dft"}, "notes": ["Perturbation theory here doesn't take r²SCAN+rVV10 with spin. So this calculation moves atoms for the vibrations and the Born charges, and takes the electronic permittivity from HSE06, or failing that from PBEsol. It also repeats the whole in PBEsol, for comparison.", "The remaining notes are on the crystal's structure and ground state.", "A partly filled 5f shell has several states in r²SCAN, and a calculation can end in one that is up to 0.1 eV per atom above the lowest, with another gap and another ranking of the magnetic orders.", "The ground state's moments on uranium are the spins alone, without the orbital moments that spin–orbit coupling brings. The real moments on uranium, and their order, may be quite different, or they may vanish.", "r²SCAN puts the filled 5f levels of uranium too high and the empty ones too low, so the real gap may be much wider than r²SCAN's.", "r²SCAN+rVV10 can choose the wrong magnetic order, or give one to a crystal that really has none."], "caution": "The crystal's structure or ground state is in some doubt; see the notes after the results.", "structure": {"cell": {"a": 12.07, "c": 13.343}, "sites": [["Ba", "18e", 0.3788, 0, 0.25], ["Fe", "6b", 0, 0, 0], ["U", "6a", 0, 0, 0.25], ["S", "36f", 0.026, 0.1794, 0.3852]], "relaxed_in": "r²SCAN+rVV10", "starting_structure": "a calculated one from the Materials Project"}, "ground_state": {"method": "r²SCAN+rVV10", "program": "dft", "energy_above_hull_meV_per_atom": 0, "magnetic_order": "antiferromagnetic", "kind_of_order_is_decided_in_this_method": false}, "notes_on_the_results": {"notes": ["It was stopped before it finished.", "The remaining notes are on the crystal's structure and ground state.", "The magnetic order is undecided, since the lowest states are too close to rank with confidence.", "The gap depends on the order: in r²SCAN+rVV10 and on the same k-points, another state, with a net moment of 2.0 μB per formula unit, has a gap that is 0.09 eV narrower.", "In its magnetic order, a distortion shifts atoms by up to 0.03 Å, which is averaged out in the structure that is given.", "The ground state's band edges weren't searched for again with spin–orbit coupling, so its gap with that may be too wide."]}, "run_times": {"this_calculation": ["r²SCAN+rVV10 finite-difference Γ-point phonons with their ground state, unfinished (44 atoms, 45 k-points, spin-polarised): 15 h on 16 vCPUs (AMD EPYC)."]}}